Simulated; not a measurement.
{"material": "amorphous Fe₈₀.₂B₁₁.₂Si₈.₆", "nominal_atomic_percent": {"B": 11.2, "Fe": 80.2, "Si": 8.6}, "how_its_cells_were_made": "The learned potential PET-OMat-S 1.0 cooled 4 melts of about 102 atoms (starting temperature 2500 to 3000 K) at 68 to 82 K/ps, with its pressure corrected to DFT's, to 45% of their starting temperature, and then to 300 K in a few ps. VASP, in r²SCAN at one k-point, with collinear spin from a ferromagnetic start, then relaxed each glass's atoms and volume at 0 K. So fast a quench leaves more disorder than a real glass has, and the composition may really crystallise or unmix.", "cell": "Number 1 of 4. One cell's values scatter about the glass's.", "atoms_in_the_cell": {"B": 12, "Fe": 83, "Si": 9}, "structure": {"method": "A learned potential's quench, relaxed in r²SCAN by VASP.", "cubic_cell_side_angstrom": 10.542, "positions_angstrom": {"B": [[0.03, 9.68, 0.22], [10.5, 2.61, 0.62], [2.13, 0.73, 5.58], [2.54, 0.55, 3.95], [5.8, 9.46, 10.49], [2.27, 3.4, 8.06], [4.29, 7.75, 2.38], [6.78, 8.01, 10.49], [9.81, 2.15, 8.21], [6.77, 6.81, 4.09], [10.01, 0.51, 7.69], [1.57, 8.63, 2.75]], "Fe": [[8.51, 10.04, 6.61], [4.12, 10.44, 0.7], [0.24, 5.79, 5.79], [0.7, 3.14, 9.32], [8.45, 7.15, 9.54], [6.69, 3.4, 1.51], [6.91, 0.71, 0.4], [4.39, 3.16, 8.34], [9.89, 5.08, 3.37], [6.14, 6.05, 5.96], [9.83, 5.08, 9.62], [0.19, 3.47, 4.97], [7.78, 7.83, 7.16], [0.46, 1.13, 4.38], [3.33, 5.84, 1.63], [7.41, 0.81, 4.82], [3.65, 9.65, 2.96], [3.97, 5.64, 7.59], [3.4, 1.52, 2.43], [4.95, 7.35, 0.55], [10.15, 8.26, 6.14], [4.7, 3.75, 3.06], [9.06, 3.96, 1.39], [8.21, 3.3, 8.0], [6.97, 9.25, 8.8], [6.2, 4.48, 7.77], [8.53, 6.46, 5.1], [6.36, 1.99, 6.84], [7.49, 4.99, 3.29], [1.07, 1.94, 6.93], [8.71, 2.45, 10.2], [2.01, 9.88, 9.86], [9.77, 0.87, 1.49], [2.61, 2.75, 4.51], [1.79, 5.02, 3.66], [4.3, 8.61, 9.29], [6.11, 8.85, 1.98], [3.9, 5.54, 4.8], [2.3, 7.32, 5.96], [8.26, 4.01, 5.56], [5.42, 6.05, 2.73], [1.99, 7.95, 8.28], [10.21, 8.82, 2.05], [3.59, 1.58, 6.79], [0.05, 0.84, 9.68], [0.88, 4.59, 0.88], [1.12, 10.02, 6.98], [1.36, 9.42, 4.56], [2.32, 4.33, 6.25], [0.44, 7.55, 10.25], [2.74, 7.31, 3.6], [5.16, 0.58, 8.99], [4.63, 1.37, 4.68], [5.12, 4.8, 10.51], [5.79, 10.11, 6.69], [9.84, 9.18, 8.68], [6.39, 2.64, 9.48], [8.79, 2.35, 3.4], [3.54, 9.6, 5.43], [8.01, 0.82, 8.56], [8.31, 5.59, 7.55], [1.56, 5.44, 8.51], [2.71, 1.53, 9.02], [0.14, 7.35, 3.96], [8.46, 9.22, 0.38], [7.36, 8.62, 4.9], [0.66, 2.78, 2.62], [8.24, 7.72, 2.88], [2.89, 4.07, 10.01], [2.58, 8.26, 0.98], [4.54, 2.34, 0.43], [1.89, 1.9, 0.61], [1.48, 10.52, 1.98], [5.85, 1.14, 2.53], [4.83, 7.9, 7.0], [4.89, 3.69, 5.8], [7.12, 6.26, 1.0], [9.43, 6.42, 1.3], [9.45, 9.87, 4.32], [9.2, 1.79, 6.14], [10.39, 4.04, 7.29], [6.09, 6.68, 8.84], [4.98, 7.8, 4.44]], "Si": [[7.51, 4.7, 9.86], [1.09, 6.67, 1.94], [7.9, 10.29, 2.61], [10.29, 6.85, 7.99], [5.65, 9.95, 4.17], [3.41, 9.95, 7.73], [6.54, 2.88, 4.16], [3.16, 6.5, 9.84], [2.79, 3.63, 1.86]]}}, "density": {"method": "The volume that VASP's r²SCAN gave after the learned potential's quench.", "known_error": "Against 31 measured amorphous metals it was 3% high on average, and its root-mean-square error in a change was 9%.", "g_per_cm3": 7.11}}